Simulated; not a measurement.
{"formula": "C8H12CuN4O6V2", "space_group": "P2_1/c", "property": "refractive index and optical absorption", "method": {"name": "r²SCAN+rVV10 by independent particles, moved to HSE06's gap, without excitons, local fields, phonons or spin–orbit coupling", "program": "dft", "known_error": "We have no test on magnets, and in our tests on 54 other crystals with direct gaps over 1.2 eV, it missed the refractive index measured below the gap by 3% on average."}, "notes": ["In a magnet one shift for all transitions is crude, and those within an ion's own shell, which colour many such crystals, are missing. Local fields would lower the index and the absorption most for light polarised perpendicular to its layers. In our tests on four layered semiconductors, that index less the one within the layers was 0.2 to 0.6 too high, so a large birefringence may be half the real one, and a small one many times too small or of the wrong sign.", "The onsets share the error of HSE06's gap. In our tests on nine magnetic oxides of copper, HSE06's gap was always wider than the measured one, by 1.4 eV on average.", "Coordinates of k are in the reciprocal axes of the conventional cell.", "The remaining notes are on the crystal's structure and ground state.", "r²SCAN binds monovalent Cu in oxides too weakly against divalent Cu and the metal, by about 0.1 eV for each Cu atom in our test against measurement. So it makes Cu₂O unstable against CuO and Cu, though the real one is stable.", "Without a U, the gap in r²SCAN+rVV10 of a compound with moments on an open d shell can be several times too narrow.", "r²SCAN+rVV10 can choose the wrong magnetic order, or give one to a crystal that really has none."], "caution": "Some of these results are doubtful; see the notes after them.", "values": {"refractive_index_at_long_wavelengths": 1.83, "electronic_permittivity": 3.34, "refractive_index_at_589_nm": 1.87, "refractive_index_at_589_nm_by_polarisation": {"along a": 1.82, "along b": 1.85, "perpendicular to the ab plane": 1.95}, "birefringence_at_long_wavelengths": 0.117, "birefringence_at_589_nm": 0.134, "abbe_number": 24, "onset_of_direct_absorption_at_1_per_μm_eV": 3.97, "onset_above_band_gap_eV": 0.85, "onset_of_direct_absorption_at_10_per_μm_eV": 4.49, "direct_absorption_at_589_nm_per_μm": 0, "efficiency_of_an_ideal_solar_cell_0.5_μm_thick_by_direct_absorption_percent": 0.8}, "structure": {"cell": {"a": 7.568, "b": 5.28, "c": 16.891, "beta": 101.69}, "sites": [["Cu", "2a", 0, 0, 0], ["V", "4e", 0.0605, 0.0145, 0.8076], ["C", "4e", 0.2104, 0.5386, 0.9705], ["C", "4e", 0.2675, 0.6588, 0.0959], ["C", "4e", 0.3217, 0.139, 0.5136], ["C", "4e", 0.4701, 0.1824, 0.6613], ["O", "4e", 0.0306, 0.0631, 0.1131], ["O", "4e", 0.0911, 0.7318, 0.7528], ["O", "4e", 0.2546, 0.1481, 0.8368], ["N", "4e", 0.177, 0.7237, 0.0228], ["N", "4e", 0.356, 0.0593, 0.5925], ["H", "4e", 0.1523, 0.543, 0.907], ["H", "4e", 0.2673, 0.76, 0.1512], ["H", "4e", 0.3803, 0.1916, 0.9944], ["H", "4e", 0.3989, 0.1906, 0.7114], ["H", "4e", 0.4042, 0.577, 0.8207], ["H", "4e", 0.4987, 0.6268, 0.3558]], "relaxed_in": "r²SCAN+rVV10", "starting_structure": "a measured one from the Crystallography Open Database"}, "ground_state": {"method": "r²SCAN+rVV10", "program": "dft", "energy_above_hull_meV_per_atom": 178, "magnetic_order": "ferromagnetic", "kind_of_order_is_decided_in_this_method": false}, "notes_on_the_results": {"notes": ["Every transition is moved up by 1.19 eV, which makes the least direct gap 3.13 eV, as in HSE06. That is also its band gap, to within 0.02 eV.", "The transition across r²SCAN+rVV10's least direct gap, at the zone-boundary point k = (0.5, 0, 0), is forbidden or nearly so: its Kane energy 2|p|²/m is under 0.01 eV. The first transition at that point whose mean Kane energy is 1 eV or more lies 1.91 eV higher.", "Direct absorption that is under 1 per μm, but can still matter in a thick piece, begins at the least direct gap of 3.13 eV.", "Some polarisation reaches 1 per μm at 3.68 eV, but from 3.71 to 3.89 eV none does, and only at 4.45 eV do they all. The first polarisation lies along b and the last at 34° from a, 90° apart. In between, the strongest absorption falls back to 0.58 per μm, at 3.80 eV.", "Up to 10 eV, the mean ε₂, smoothed by 0.1 eV, has peaks of 1.1 at 4.6 eV, 3.7 at 6.3 eV, 4.5 at 7.2 eV and 2.6 at 9.5 eV.", "Sunlight (AM1.5G) offers 1.3 mA/cm² above the band gap of 3.12 eV, of which a film 500 nm thick on a mirror, with no reflection at its front, absorbs 0.3. With only the radiative loss of a perfect absorber with that gap, a film's efficiency would be 0.8%.", "A weaker band lies below the main absorption, and the onset at 1 per μm may be either's.", "The remaining notes are on the crystal's structure and ground state.", "The magnetic order is undecided, since the lowest states are too close to rank with confidence."]}, "run_times": {"this_property": ["HSE06 single point with band energies (66 atoms, 12 k-points, bands at 9 k-points, spin-polarised): 92 s on 32 vCPUs (AMD EPYC).", "r²SCAN+rVV10 single point with independent-particle optics (66 atoms, 70 k-points, 326 bands, k·p interpolation between the k-points, spin-polarised): 3.4 min on 16 vCPUs (AMD EPYC).", "r²SCAN+rVV10 single point with independent-particle optics (66 atoms, 70 k-points, 1 k-point for the optics, 106 empty bands, spin-polarised): 2.7 min on 16 vCPUs (AMD EPYC).", "Together these used 2.4 vCPU-hours."]}}